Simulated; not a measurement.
{"film": "amorphous In–Zn oxide (In:Zn = 2:1)", "defect": "one added H", "method": "Plane-wave PAW DFT in VASP 6.6.1, with the potentials In_d, Ga_d_GW, Zn, O and H, at 450 eV, in a periodic amorphous cell of about 72 metal atoms, made self-consistent at the one k-point (¼, ¼, ¼). Each run begins with a rough one in PBEsol, which in a charged cell gives a BRMIX warning, as it starts from neutral atoms. Every run is a single point at a structure that r²SCAN relaxed in our DFT code, in a cell that a learned potential had quenched. A defect's structure is a minimum from a search about one site. It needn't be the lowest there, nor its charge the stable one. The cell has one defect for about 100 O, and a uniform background cancels any charge. Its O are matched to the perfect film's by the least movement, which also names any vacant site, and a distance from the defect is from the nearest of that site and its H. r²SCAN and LAK are meta-GGAs, and HSE06 is a screened hybrid. A quadrupole coupling, as NMR sees it, is C_Q = eQV_zz/h, where V_zz is the largest principal value in size of the electric field gradient at the nucleus, with the atoms at rest and no spin. η is that tensor's asymmetry, from 0 to 1, and near 1 the sign of C_Q means little. Q is 2.85783 for ²H, −25.58 for ¹⁷O, 772 for ¹¹⁵In, 107 for ⁷¹Ga and 122 for ⁶⁷Zn, in mb (Pyykkö, Mol. Phys. 116, 1328, 2018), the last good to 8%. The cores are frozen, so their polarisation is left out. The atoms described are any H, any hydroxyl's O, the nearest metal to any H on metal and, where electrons are trapped, the nearby metal or pair of metals whose spheres gain most s electrons in r²SCAN. Beside an H, those must also match the metals that hold the electrons in our DFT code. If that leaves no O or no metal, the most changed one is added, which is that within 4 Å whose 1s level the defect moves most, up or down. In, Ga and Zn count as bonded to O within 2.65, 2.35 and 2.5 Å, and to H within 2.45, 2.2 and 2.25, and H to O within 1.3.", "film's_making": "The film is modelled by 8 cubic, periodic and stoichiometric cells of 168 atoms, with no surface and no hydrogen of their own. A learned potential cooled each from a melt, at 30 K/ps from 1,900 to 700 K, at no pressure. Most compositions were cooled more slowly, but those like this one then tend to crystallise. r²SCAN relaxed the cells to zero pressure, though a cube keeps a shear stress of about 1 GPa, and aged them: it put a vacancy (neutral, and +2) or a proton at each O, or a hydride beside each metal atom, relaxed, undid that and relaxed again, and kept any form that was over 0.04 eV lower with no O–O or metal–metal bond. A wider search can still find lower ones. A sputtered or ALD film isn't made so, and its structure may differ.", "known_errors": "Against PySCF's r²SCAN with all electrons in 11 small molecules, the gradients at In, Ga and Zn were on average 10 to 12% too small with the usual potentials, and 2 to 4% with semicore ones, which free the next s and p shells. With either they were about 4% too small at O, and 3% too large at H. In four cells of amorphous InGaZnO₄, semicore potentials raised In's by 10%, Ga's by 9% and Zn's by 4%. No value here is corrected for that. In five defects' cells with the usual potentials, a cutoff of 600 eV or four k-points moved an element's in r²SCAN by under 1% on average. No larger cell was tried, and no second code has repeated a film.", "lab_check": "Against seven measured couplings of Zn, Ga and O in crystalline oxides and hydroxides, r²SCAN's median miss was 20%, which misses our bar of 15%, LAK's 20% and HSE06's 18%. r²SCAN's were 20 to 26% too small at three Ga, 43% at the one Zn, and up to 17% too large at three O. With semicore potentials, which we tried afterwards, its median miss was 18%. We found none at In or H, or in a film.", "series": "Quadrupole couplings: added H atoms in amorphous In–Zn oxide (In:Zn = 2:1)", "cell": {"name": "cell 1, site 108", "atoms_with_no_defect": "In48 Zn24 O96", "side_Å": 13.05, "film's_density_g/cm³": 6.48}, "charge": "−1", "hydrogen_is": "a hydroxyl", "atoms_within_4_Å_of_the_defect_or_described_below,_by_their_numbers_in_this_cell,_xyz_in_Å": "H 168: 0.00 0.00 0.00; O 108: -0.77 0.07 -0.58; O 92: 1.89 0.51 -0.97; Zn 69: -1.61 -1.67 -0.18; O 149: 0.86 -0.81 2.03; Zn 51: -2.12 1.08 0.75; In 30: 0.19 0.92 -2.50; O 155: -0.72 2.05 1.72; O 88: -0.01 -2.70 -0.66; In 23: 2.67 -0.17 1.03; In 19: 1.76 -1.76 -1.52; In 8: 0.91 2.73 0.52; O 161: -0.19 2.72 -1.28; O 133: -2.66 -0.75 1.31; O 85: 2.00 1.63 1.97; In 46: 0.27 0.84 3.18; O 93: 0.60 -1.15 -3.14; O 144: -1.84 0.20 -3.20; Zn 58: 0.53 -3.54 0.97; O 97: -3.14 1.88 -0.72; O 110: 3.38 -1.68 -0.29", "about_this_form": ["In r²SCAN this form's highest filled level lies over the conduction edge or within 0.3 eV of it, so in a larger cell the band may take its electrons.", "Its H is bonded as at charge +1, and metals nearby trap the two further electrons. Except in Ga-rich films with no In, such forms nearly always lie over their site's form at +1 in HSE06, even with the Fermi level at the conduction edge.", "The film doesn't go back once this defect is undone, so its changes include a lasting rearrangement."], "nuclei": [{"nucleus": "²H of atom 168", "is": "a hydroxyl's H", "neighbours_(and_how_many_O_each_metal_has)": "nearest O at 0.968 and 2.18 Å; its O has Zn at 1.98 Å (4 O), Zn at 2.15 Å (5 O), In at 2.30 Å (5 O)", "C_Q_MHz": {"r²SCAN": 0.292, "LAK": 0.293, "HSE06": 0.294}, "η": {"r²SCAN": 0.01, "LAK": 0.01, "HSE06": 0.01}}, {"nucleus": "¹⁷O of atom 108", "is": "a hydroxyl's O", "neighbours_(and_how_many_O_each_metal_has)": "Zn at 1.98 Å (4 O), Zn at 2.15 Å (5 O), In at 2.30 Å (5 O); H at 0.968 Å", "from_the_defect_Å": 0.97, "in_the_perfect_film": "Zn at 2.01 Å (4 O), In at 2.05 Å (5 O), In at 2.09 Å (5 O), Zn at 2.15 Å (5 O)", "moved_from_there_Å": 1.87, "in_the_perfect_film_in_r²SCAN": {"C_Q_MHz": -2.14, "η": 0.83}, "C_Q_MHz": {"r²SCAN": -6.38, "LAK": -6.79, "HSE06": -6.36}, "η": {"r²SCAN": 0.32, "LAK": 0.28, "HSE06": 0.34}}, {"nucleus": "¹¹⁵In of atom 30", "is": "a metal with a share of the trapped electrons", "neighbours": "O at 2.20, 2.21, 2.27, 2.30 and 2.32 Å; nearest metal Zn at 2.91 Å", "from_the_defect_Å": 2.67, "in_the_perfect_film": "O at 2.05, 2.11, 2.12, 2.14 and 2.20 Å; nearest metal In at 3.12 Å", "moved_from_there_Å": 0.38, "s_electrons_gained_in_r²SCAN": 0.07, "in_the_perfect_film_in_r²SCAN": {"C_Q_MHz": -212, "η": 0.37}, "C_Q_MHz": {"r²SCAN": 142, "LAK": 151, "HSE06": 158}, "η": {"r²SCAN": 0.58, "LAK": 0.56, "HSE06": 0.52}}], "other_atoms_within_4_Å": {"columns": "the atom (and its neighbours), its distance from the defect in Å, C_Q in MHz in the perfect film in r²SCAN, the same here in r²SCAN, LAK and HSE06, and η here in r²SCAN", "rows": ["O 92 (In4) 2.18 3.04 2.98 2.78 3.14 0.33", "Zn 69 (4 O) 2.33 -14.3 37.8 38.5 38.0 0.25", "O 149 (In3) 2.35 4.06 3.22 2.94 3.43 0.71", "Zn 51 (5 O) 2.50 21.3 15.4 16.0 16.1 0.43", "O 155 (In3Zn) 2.77 -1.54 0.35 0.41 0.40 0.73", "O 88 (In2Zn2) 2.78 1.44 -1.15 -1.09 -1.17 0.12", "In 23 (6 O) 2.86 -193 -177 -176 -184 0.58", "In 19 (6 O) 2.92 -247 -303 -303 -320 0.41", "In 8 (5 O) 2.93 298 191 190 203 0.57", "O 161 (In3Zn, was In2Zn2) 3.01 1.73 -2.72 -2.61 -2.82 0.14", "O 133 (In2Zn2, was InZn2) 3.06 4.26 -2.51 -2.40 -2.62 0.42", "O 85 (In4) 3.25 -1.65 1.23 1.14 1.30 0.90", "In 46 (6 O) 3.30 263 256 253 269 0.52", "O 93 (In4, was In3) 3.40 3.68 3.88 3.57 4.06 0.39", "O 144 (In2Zn2) 3.70 -0.80 1.98 1.80 2.04 0.40", "Zn 58 (4 O) 3.71 -19.2 -21.3 -21.5 -22.3 0.93", "O 97 (InZn3) 3.73 -0.86 -1.35 -1.23 -1.42 0.34", "O 110 (In3) 3.79 3.75 3.96 3.59 4.24 0.60"]}, "run_times": ["r²SCAN ground state, with core levels and field gradients, in VASP, 2 runs (168 to 169 atoms): 577 to 677 s each on 16 vCPUs (AMD EPYC, Intel Xeon).", "LAK ground state, with core levels and field gradients, in VASP (169 atoms): 827 s on 16 vCPUs (AMD EPYC).", "HSE06 ground state, with core levels and field gradients, in VASP (169 atoms): 3,042 s on 16 vCPUs (Intel Xeon)."]}